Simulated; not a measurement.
{"formula": "C9H14O3", "space_group": "P-1", "property": "Bader charges", "method": {"name": "r²SCAN+rVV10, with Bader's analysis of the density", "program": "our DFT code", "known_error": "In our tests on over 100 crystals, our DFT code's and VASP's mean charges of an element differed by 0.01 e in the median, and by about 0.3 e at most, in perchlorates, where our DFT code's match a calculation with all the electrons."}, "notes": ["Sites are numbered by element in the order of the structure's list, and are given only where an element's atoms differ by 0.05 e or more.", "A Bader charge is not an oxidation state: in a salt it's usually smaller, and in an alloy it also counts how the atoms share the space.", "Our own script averages the atoms' charges, and gives any maximum of the density on a bond between two like atoms of a non-metal or metalloid to those atoms.", "The remaining notes are on the crystal's structure and ground state.", "In a crystal of molecules, the gap in r²SCAN+rVV10 was typically 35 to 45% narrower than by G₀W₀ in our tests."], "values": {"mean_charges_e": {"C": 0.2, "H": 0.13, "O": -1.21}, "charges_of_unlike_sites_e": {"C1": -0.04, "C2": 0.5, "C3": -0.02, "C4": 0.07, "C5": 0.5, "C6": -0.03, "C7": -0.05, "C8": -0.05, "C9": 0.96, "H1": 0.01, "H2": 0.04, "H3": 0.04, "H4": 0.06, "H5": 0.03, "H6": 0.04, "H7": 0.02, "H8": 0.63, "H9": 0.06, "H10": 0.05, "H11": 0.07, "H12": 0.63, "H13": 0.06, "H14": 0.03}, "mean_basin_volumes_Å3": {"C": 8.4, "H": 5.8, "O": 16.2}}, "structure": {"cell": {"a": 5.824, "b": 5.931, "c": 13.569, "alpha": 91.65, "beta": 90.95, "gamma": 116.86}, "sites": [["C", "2i", 0.0131, 0.2662, 0.1293], ["C", "2i", 0.0545, 0.3033, 0.4127], ["C", "2i", 0.0708, 0.7665, 0.7664], ["C", "2i", 0.1391, 0.2648, 0.3101], ["C", "2i", 0.1807, 0.0268, 0.3068], ["C", "2i", 0.1931, 0.8457, 0.9487], ["C", "2i", 0.2636, 0.3949, 0.1075], ["C", "2i", 0.3902, 0.4977, 0.2888], ["C", "2i", 0.4668, 0.5098, 0.1825], ["H", "2i", 0.0269, 0.4746, 0.414], ["H", "2i", -0.0032, 0.86, 0.3159], ["H", "2i", 0.1189, 0.7978, 0.0225], ["H", "2i", 0.1394, 0.6244, 0.7508], ["H", "2i", 0.2038, 0.3305, 0.4683], ["H", "2i", 0.238, 0.9515, 0.7612], ["H", "2i", 0.2516, 0.0038, 0.2349], ["H", "2i", 0.2774, 0.9856, 0.4431], ["H", "2i", 0.2889, 0.0514, 0.9431], ["H", "2i", 0.3391, 0.7805, 0.9365], ["H", "2i", 0.3178, 0.4168, 0.0309], ["H", "2i", 0.3239, 0.9141, 0.5953], ["H", "2i", 0.3704, 0.6702, 0.3061], ["H", "2i", 0.451, 0.4917, 0.6639], ["O", "2i", 0.1737, 0.9096, 0.5596], ["O", "2i", 0.3046, 0.3789, 0.8391], ["O", "2i", 0.3646, 0.0391, 0.3802]], "relaxed_in": "r²SCAN+rVV10", "starting_structure": "a measured one from the Crystallography Open Database"}, "ground_state": {"method": "r²SCAN+rVV10", "program": "our DFT code", "energy_above_hull_meV_per_atom": 151, "magnetic_order": "none"}, "notes_on_the_results": {"notes": ["The remaining notes are on the crystal's structure and ground state.", "Its volume ends 8% smaller than in the measured structure from which it began. The calculation leaves out thermal and zero-point expansion."]}, "run_times": {"this_property": ["Our DFT code, r²SCAN+rVV10 single point with Bader charges (52 atoms, 120 k-points): 36 s on 16 vCPUs (Intel Xeon)."]}}